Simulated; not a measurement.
{"formula": "Tl3Ac2BiS6", "space_group": "C2/m", "property": "band gap", "method": {"name": "HSE06, without phonons or spin–orbit coupling, but for the values that name the coupling", "program": "dft", "known_error": "In our tests on 56 compounds of Tl, Pb or Bi, HSE06 without spin–orbit coupling missed the measured gap by 0.5 eV on average, and was usually too wide."}, "notes": ["The change that spin–orbit coupling makes to the gap is from HSE06 made self-consistent with it.", "In our tests on 16 gaps under 4 eV, HSE06 with the coupling was 0.2 eV narrower than measured on average, and it can be 1 eV narrower in an ionic crystal.", "Coordinates of k are in the reciprocal axes of the conventional cell."], "values": {"band_gap_eV": 1.97, "gap_type": "indirect", "valence_top_at": "zone-boundary point k = (0, 0, 0.5)", "conduction_bottom_at": "zone-boundary point k = (0, 1, 0)", "least_direct_gap_eV": 2.46, "least_direct_gap_at": "zone-boundary point k = (0, 1, 0)", "band_gap_with_spin_orbit_eV": 1.55, "least_direct_gap_with_spin_orbit_eV": 2.0}, "structure": {"cell": {"a": 7.461, "b": 12.905, "c": 7.741, "beta": 108.7}, "sites": [["Tl", "2a", 0, 0, 0], ["Tl", "4g", 0, 0.3324, 0], ["Bi", "2d", 0, 0.5, 0.5], ["Ac", "4h", 0, 0.1666, 0.5], ["S", "4i", 0.2518, 0, 0.7175], ["S", "8j", 0.2311, 0.3398, 0.7122]], "relaxed_in": "r²SCAN+rVV10", "starting_structure": "a calculated one from the Alexandria database"}, "ground_state": {"method": "r²SCAN+rVV10", "program": "dft", "energy_above_hull_meV_per_atom": 40, "band_gap_eV": 1.62, "band_gap_with_spin_orbit_eV": 1.21, "magnetic_order": "none"}, "run_times": {"this_property": ["HSE06 single point with band energies (12 atoms, 3×3×3 k-mesh, bands at 8 k-points): 31 s on 32 vCPUs (Intel Xeon).", "HSE06 single point with band energies (12 atoms, 18 k-points, bands at 1 k-point): 24 s on 16 vCPUs (Intel Xeon).", "HSE06+SOC single point with band energies (12 atoms, 18 k-points, bands at 1 k-point): 6.8 min on 32 vCPUs (Intel Xeon).", "Together these used 4.0 vCPU-hours."]}}